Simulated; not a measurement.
{"series": "The ions of W(OMe)ₙ, in the gas", "what_changes": "the number of OMe ligands, n", "about": "These values are gathered from the members' own records, and the series may have further members that aren't given here. A pair of members is compared in the methods that have both. The methods disagree on it if two put it in opposite orders, each by more than any stated margin, and it's otherwise too close to tell if one is within that margin. Signs are counted likewise. A percentage is null where the mean size is within the margin. Agreement between methods doesn't show that they're right.", "quantities": [{"quantity": "the vertical ionisation energy, in eV", "methods_and_checks": ["Single points in PySCF, in a triple-zeta basis with diffuse functions (quadruple zeta for CCSD(T)), on ωB97X-D3(BJ) structures, with a shared spin–orbit shift and, unless the value is vertical, zero-point energy. A member may never have been made. The check that follows covers only the members that are marked as within it. On 24 measured vertical ionisation energies of transition metals' compounds (d⁰ and d¹⁰ halides and oxides, metallocenes and two carbonyls), ωB97M-V is off by a mean of 0.22 eV (2.3%), which passes the limit of 5% that was set beforehand, as do its trends."], "members": [{"member": "W(OMe)", "note": "The methods disagree on the spin of W(OMe): the sextet is lower in PBE0-D3(BJ) and r²SCAN-D4, by up to 0.33 eV. The relaxed W(OMe) is taken as the quartet in every method.", "ωB97M-V": 7.25, "PBE0-D3(BJ)": 6.87, "r²SCAN-D4": 6.73, "B2GP-PLYP-D3(BJ)": 7.06, "CCSD(T)": 7.16}, {"member": "W(OMe)2", "note": "The methods disagree on the spin of W(OMe)2: the singlet is lower in r²SCAN-D4, by up to 0.12 eV. The relaxed W(OMe)2 is taken as the triplet in every method.", "ωB97M-V": 6.81, "PBE0-D3(BJ)": 6.38, "r²SCAN-D4": 6.14, "B2GP-PLYP-D3(BJ)": 6.56, "CCSD(T)": 6.57}, {"member": "W(OMe)3", "ωB97M-V": 6.34, "PBE0-D3(BJ)": 6.09, "r²SCAN-D4": 6.02, "B2GP-PLYP-D3(BJ)": 6.17, "CCSD(T)": 6.27}, {"member": "W(OMe)4", "note": "ωB97M-V lies 0.31 eV outside the other functionals' range for this value, so the main value is unsure. In smaller compounds of transition metals where it did so, CCSD(T) usually lay towards the others.", "ωB97M-V": 6.93, "PBE0-D3(BJ)": 6.61, "r²SCAN-D4": 6.43, "B2GP-PLYP-D3(BJ)": 6.62}], "agreement": {"margin": 0.05, "all methods": {"on_each_member's_sign": {"agree": 4, "disagree": 0}, "on_each_pair's_order": {"agree": 6, "disagree": 0}}, "PBE0-D3(BJ) against ωB97M-V": {"on_each_member's_sign": {"agree": 4, "disagree": 0}, "on_each_pair's_order": {"agree": 6, "disagree": 0}, "mean_difference": -0.345, "mean_absolute_difference_as_percent_of_the_mean_size": 5.0, "mean_absolute_difference_in_changes_between_members_as_percent_of_their_mean_size": 21.1}, "r²SCAN-D4 against ωB97M-V": {"on_each_member's_sign": {"agree": 4, "disagree": 0}, "on_each_pair's_order": {"agree": 6, "disagree": 0}, "mean_difference": -0.502, "mean_absolute_difference_as_percent_of_the_mean_size": 7.4, "mean_absolute_difference_in_changes_between_members_as_percent_of_their_mean_size": 37.5}, "B2GP-PLYP-D3(BJ) against ωB97M-V": {"on_each_member's_sign": {"agree": 4, "disagree": 0}, "on_each_pair's_order": {"agree": 6, "disagree": 0}, "mean_absolute_difference_as_percent_of_the_mean_size": 3.4, "mean_absolute_difference_in_changes_between_members_as_percent_of_their_mean_size": 16.8}, "CCSD(T) against ωB97M-V": {"on_each_member's_sign": {"agree": 3, "disagree": 0}, "on_each_pair's_order": {"agree": 3, "disagree": 0}, "mean_difference": -0.133, "mean_absolute_difference_as_percent_of_the_mean_size": 2.0, "mean_absolute_difference_in_changes_between_members_as_percent_of_their_mean_size": 18.7}}}, {"quantity": "the adiabatic ionisation energy, in eV", "methods_and_checks": ["Single points in PySCF, in a triple-zeta basis with diffuse functions (quadruple zeta for CCSD(T)), on ωB97X-D3(BJ) structures, with a shared spin–orbit shift and, unless the value is vertical, zero-point energy. A member may never have been made. Each ion has the lowest form that any start reached. Other isomers weren't searched for, and may lie lower. The check that follows covers only the members that are marked as within it. On 23 measured adiabatic ionisation energies of transition metals' compounds (small oxides, carbonyls, Cp compounds and three monofluorides), ωB97M-V is off by a mean of 0.22 eV (2.9%), which passes the limit of 5% that was set beforehand, as do its trends."], "members": [{"member": "W(OMe)", "note": "The methods disagree on the spin of W(OMe): the sextet is lower in PBE0-D3(BJ) and r²SCAN-D4, by up to 0.33 eV. The relaxed W(OMe) is taken as the quartet in every method.", "ωB97M-V": 7.18, "PBE0-D3(BJ)": 6.81, "r²SCAN-D4": 6.68, "B2GP-PLYP-D3(BJ)": 7.0, "CCSD(T)": 7.11}, {"member": "W(OMe)2", "note": "The methods disagree on the spin of W(OMe)2: the singlet is lower in r²SCAN-D4, by up to 0.12 eV. The relaxed W(OMe)2 is taken as the triplet in every method.", "ωB97M-V": 6.76, "PBE0-D3(BJ)": 6.34, "r²SCAN-D4": 6.11, "B2GP-PLYP-D3(BJ)": 6.52, "CCSD(T)": 6.52}, {"member": "W(OMe)3", "ωB97M-V": 5.41, "PBE0-D3(BJ)": 5.4, "r²SCAN-D4": 5.38, "B2GP-PLYP-D3(BJ)": 5.25, "CCSD(T)": 5.35}, {"member": "W(OMe)4", "ωB97M-V": 6.14, "PBE0-D3(BJ)": 5.9, "r²SCAN-D4": 5.87, "B2GP-PLYP-D3(BJ)": 5.98}], "agreement": {"margin": 0.05, "all methods": {"on_each_member's_sign": {"agree": 4, "disagree": 0}, "on_each_pair's_order": {"agree": 6, "disagree": 0}}, "PBE0-D3(BJ) against ωB97M-V": {"on_each_member's_sign": {"agree": 4, "disagree": 0}, "on_each_pair's_order": {"agree": 6, "disagree": 0}, "mean_difference": -0.26, "mean_absolute_difference_as_percent_of_the_mean_size": 4.1, "mean_absolute_difference_in_changes_between_members_as_percent_of_their_mean_size": 22.9}, "r²SCAN-D4 against ωB97M-V": {"on_each_member's_sign": {"agree": 4, "disagree": 0}, "on_each_pair's_order": {"agree": 6, "disagree": 0}, "mean_difference": -0.362, "mean_absolute_difference_as_percent_of_the_mean_size": 5.7, "mean_absolute_difference_in_changes_between_members_as_percent_of_their_mean_size": 35.2}, "B2GP-PLYP-D3(BJ) against ωB97M-V": {"on_each_member's_sign": {"agree": 4, "disagree": 0}, "on_each_pair's_order": {"agree": 6, "disagree": 0}, "mean_difference": -0.185, "mean_absolute_difference_as_percent_of_the_mean_size": 2.9, "mean_absolute_difference_in_changes_between_members_as_percent_of_their_mean_size": 4.4}, "CCSD(T) against ωB97M-V": {"on_each_member's_sign": {"agree": 3, "disagree": 0}, "on_each_pair's_order": {"agree": 3, "disagree": 0}, "mean_difference": -0.123, "mean_absolute_difference_as_percent_of_the_mean_size": 1.9, "mean_absolute_difference_in_changes_between_members_as_percent_of_their_mean_size": 10.2}}}, {"quantity": "the adiabatic electron affinity, in eV", "methods_and_checks": ["Single points in PySCF, in a triple-zeta basis with diffuse functions (quadruple zeta for CCSD(T)), on ωB97X-D3(BJ) structures, with a shared spin–orbit shift and, unless the value is vertical, zero-point energy. A member may never have been made. Each ion has the lowest form that any start reached. Other isomers weren't searched for, and may lie lower. The check that follows covers only the members that are marked as within it. On 36 measured adiabatic electron affinities of transition metals' compounds (mostly oxides and carbonyls, with only two halides), ωB97M-V is off by a mean of 0.20 eV (9.8%), which passes the limit of 12% that was set beforehand, as do its trends."], "members": [{"member": "W(OMe)", "note": "The methods disagree on the spin of W(OMe): the sextet is lower in PBE0-D3(BJ) and r²SCAN-D4, by up to 0.33 eV. The relaxed W(OMe) is taken as the quartet in every method. In PBE0-D3(BJ) and r²SCAN-D4 the adiabatic affinity is above the vertical detachment energy, by up to 0.28 eV in electronic energy, which a method's own lowest structures and states couldn't give. These are single points on ωB97X-D3(BJ)'s, so at least one of the two values is poor there.", "ωB97M-V": 0.74, "PBE0-D3(BJ)": 0.83, "r²SCAN-D4": 0.89, "B2GP-PLYP-D3(BJ)": 0.65, "CCSD(T)": 0.8}, {"member": "W(OMe)2", "note": "In ωB97M-V the anion lies above the neutral and a free electron, so it's at best metastable. The methods disagree on the spin of W(OMe)2: the singlet is lower in r²SCAN-D4, by up to 0.12 eV. The relaxed W(OMe)2 is taken as the triplet in every method.", "ωB97M-V": -0.01, "PBE0-D3(BJ)": 0.07, "r²SCAN-D4": 0.12, "B2GP-PLYP-D3(BJ)": -0.11, "CCSD(T)": 0.07}, {"member": "W(OMe)3", "note": "In the reference determinant of B2GP-PLYP-D3(BJ), W(OMe)3⁻ is a mixture of spins (⟨S²⟩ is 2.17, against 2.00 for a pure triplet), which makes B2GP-PLYP-D3(BJ) less sure."}, {"member": "W(OMe)4", "ωB97M-V": 0.36, "PBE0-D3(BJ)": 0.26, "r²SCAN-D4": 0.19, "B2GP-PLYP-D3(BJ)": 0.16}]}, {"quantity": "the peak of the total cross section for ionisation by electrons, in Å²", "methods_and_checks": ["The binary-encounter-Bethe (BEB) model, on PySCF's Hartree–Fock orbitals with its threshold moved to DFT's ionisation energy, or on G₀W₀'s levels from ωB97X-D3(BJ). Both have core potentials beyond Ne. On 1 measured peak cross section of a transition metal's compound, BEB on Hartree–Fock's levels is off by 0.30 Å² (2.0%), but that is too few to judge."], "members": [{"member": "W(OMe)", "note": "The methods disagree on the spin of W(OMe): the sextet is lower in PBE0-D3(BJ) and r²SCAN-D4, by up to 0.33 eV. The relaxed W(OMe) is taken as the quartet in every method.", "BEB on Hartree–Fock's levels": 9.83, "BEB on G₀W₀'s levels": 12.1}, {"member": "W(OMe)2", "note": "The methods disagree on the spin of W(OMe)2: the singlet is lower in r²SCAN-D4, by up to 0.12 eV. The relaxed W(OMe)2 is taken as the triplet in every method.", "BEB on Hartree–Fock's levels": 13.8, "BEB on G₀W₀'s levels": 16.6}, {"member": "W(OMe)3", "BEB on Hartree–Fock's levels": 18.2, "BEB on G₀W₀'s levels": 21.8}, {"member": "W(OMe)4", "BEB on Hartree–Fock's levels": 22.0, "BEB on G₀W₀'s levels": 26.0}], "agreement": {"BEB on G₀W₀'s levels against BEB on Hartree–Fock's levels": {"on_each_member's_sign": {"agree": 4, "disagree": 0}, "on_each_pair's_order": {"agree": 6, "disagree": 0}, "mean_difference": 3.17, "mean_absolute_difference_as_percent_of_the_mean_size": 19.8, "mean_absolute_difference_in_changes_between_members_as_percent_of_their_mean_size": 14.6}}}, {"quantity": "the mean static electronic polarisability, in Å³", "methods_and_checks": ["ωB97M-V without its VV10 term, in PySCF, with all electrons in x2c-TZVPPall and diffuse functions. The polarisability is the electronic part alone, from the dipole in small static fields. The check that follows covers only the members that are marked as within it. On 16 measured polarisabilities (of hydrides, halides, three metallocenes and OsO4), ωB97M-V is off by a mean of 0.31 Å³ (3.6%), which passes the limit of 6% that was set beforehand, as do its trends."], "members": [{"member": "W(OMe)", "note": "The methods disagree on the spin of W(OMe): the sextet is lower in PBE0-D3(BJ) and r²SCAN-D4, by up to 0.33 eV. The relaxed W(OMe) is taken as the quartet in every method.", "ωB97M-V": 13.1}, {"member": "W(OMe)2", "note": "The methods disagree on the spin of W(OMe)2: the singlet is lower in r²SCAN-D4, by up to 0.12 eV. The relaxed W(OMe)2 is taken as the triplet in every method.", "ωB97M-V": 14.1}, {"member": "W(OMe)3", "ωB97M-V": 16.2}, {"member": "W(OMe)4", "ωB97M-V": 18.2}]}]}